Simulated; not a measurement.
{"film": "amorphous Ga₂O₃", "defect": "one added H", "method": "Plane-wave PAW DFT in VASP 6.6.1, with the potentials In_d, Ga_d_GW, Zn, O and H, at 450 eV, in a periodic amorphous cell of about 72 metal atoms, made self-consistent at the one k-point (¼, ¼, ¼). Each run begins with a rough one in PBEsol, which in a charged cell gives a BRMIX warning, as it starts from neutral atoms. Every run is a single point at a structure that r²SCAN relaxed in our DFT code, in a cell that a learned potential had quenched. A defect's structure is a minimum from a search about one site. It needn't be the lowest there, nor its charge the stable one. The cell has one defect for about 100 O, and a uniform background cancels any charge. Its O are matched to the perfect film's by the least movement, which also names any vacant site, and a distance from the defect is from the nearest of that site and its H. The O K edge is the absorption of X-rays by one O's 1s electron, in the dipole approximation, as the mean of three polarisations. The cell is made self-consistent, without spin, with a whole 1s electron or half of one taken from that O and from the cell, in the meta-GGA r²SCAN or LAK. With that density held, the empty levels are found at four special k-points. A line's energy is its level, plus the cost in total energy of the whole hole in the same functional, plus one constant for each method, which puts crystalline ZnO's highest peak at 537.6 eV, the median of seven published spectra, which span 1.1 eV. Lines are Gaussians, 1 eV wide at half height, and there are no vibrations or excitations of a second electron. Everything is for 528 to 548 eV. The edge is where the cross-section first reaches 0.25 Mb, the mean energy is weighted by it, and a peak is a maximum that stands out by 3% of the highest. An initial-state shift is the depth of r²SCAN's 1s level with no hole, less the mean in the perfect cell. For that, the levels of the half of the atoms that lie furthest from the defect are aligned with the perfect cell's. The O is the hydroxyl's, or at a vacancy the one within 4 Å whose level the vacancy changes most, up or down. It's compared with the O at the same site of the perfect film. A film's spectrum would be the mean over all its O. The initial-state shifts aren't corrected for the charged defect's periodic images or background. In, Ga and Zn count as bonded to O within 2.65, 2.35 and 2.5 Å, and to H within 2.45, 2.2 and 2.25, and H to O within 1.3.", "film's_making": "The film is modelled by 8 cubic, periodic and stoichiometric cells of 180 atoms, with no surface and no hydrogen of their own. A learned potential cooled each from a melt, at 10 K/ps from 1,900 to 700 K, at no pressure. r²SCAN relaxed the cells to zero pressure, though a cube keeps a shear stress of about 1 GPa, and aged them: it put a vacancy (neutral, and +2) or a proton at each O, or a hydride beside each metal atom, relaxed, undid that and relaxed again, and kept any form that was over 0.04 eV lower with no O–O or metal–metal bond. A wider search can still find lower ones. A sputtered or ALD film isn't made so, and its structure may differ.", "known_errors": "At three sites in r²SCAN with a whole hole, a 3×3×3 mesh in place of the four k-points changed the cross-section by 1% on average, and moved the edge and peaks by at most 0.1 eV, though a faint peak can come or go. No larger cell was tried, and no second code has repeated a spectrum.", "lab_check": "Six measured peaks of crystalline β-Ga₂O₃, In₂O₃ and Mg(OH)₂ were compared with our nearest ones. On the scale that we had fixed beforehand, from the highest peaks of ZnO and MgO, r²SCAN's with a whole hole were 1.0 eV off on average, or 30% of the peaks' spacing, which misses our bar of 15%. That matched different peaks of MgO, so after seeing the spectra we set the scale here on ZnO alone. On it the miss is 0.5 eV (15%) with a whole hole in either functional, which is no fresh test. Half a hole does as well on the oxides, but gives no separate first peak in the hydroxide. The heights weren't checked, and we found no measured spectrum of a film like these or of a defect.", "series": "O K edges: added H atoms in amorphous Ga₂O₃", "cell": {"name": "cell 6, site 126", "atoms_with_no_defect": "Ga72 O108", "side_Å": 12.91, "film's_density_g/cm³": 5.26}, "charge": "+1", "hydrogen_is": "a hydroxyl", "atoms_within_4_Å_of_the_defect_or_described_below,_by_their_numbers_in_this_cell,_xyz_in_Å": "H 180: 0.00 0.00 0.00; O 164: 0.94 0.02 0.25; O 79: -1.98 0.13 -0.90; Ga 43: 1.77 1.66 -0.15; Ga 45: 1.51 -1.26 1.58; O 143: 0.66 2.67 0.96; O 118: 1.32 -2.61 0.05; O 72: -0.60 -2.02 -2.05; Ga 22: 1.25 -2.15 -1.69; O 122: 0.99 0.17 2.88; Ga 64: 0.10 1.78 2.49; O 144: 1.38 2.04 -1.87; O 163: 2.14 -0.58 -2.22; O 145: -1.69 1.53 2.18; Ga 47: -1.73 -0.55 -2.67; Ga 20: -3.14 -0.79 0.27; O 149: -2.41 -1.07 1.92; O 126: 0.42 -2.57 2.28; Ga 8: -2.42 1.93 -1.66; O 177: -0.41 0.17 -3.80; Ga 52: 0.07 -3.82 0.77; O 90: 3.47 1.81 0.51; Ga 57: 1.42 0.23 -3.73", "O": "atom 164", "is": "a hydroxyl's O", "neighbours_(and_how_many_O_each_metal_has)": "Ga at 1.88 Å (4 O), Ga at 1.94 Å (5 O); H at 0.976 Å", "from_the_defect_Å": 0.98, "in_the_perfect_film": "Ga at 1.79 Å (4 O), Ga at 1.82 Å (5 O)", "moved_from_there_Å": 0.34, "initial-state_shift_in_r²SCAN_eV": 1.26, "of_which_the_change_from_the_perfect_film_eV": 2.01, "absorption_in_the_perfect_film": {"cross-section_in_Mb_at_every_0.5_eV_from_528_eV": {"r²SCAN, whole hole": "0.00 0.00 0.00 0.00 0.00 0.01 0.06 0.16 0.30 0.48 0.66 0.76 0.74 0.75 0.80 0.86 0.97 1.01 0.89 0.73 0.69 0.73 0.70 0.62 0.54 0.45 0.40 0.41 0.42 0.39 0.39 0.40 0.40 0.40 0.37 0.33 0.30 0.31 0.34 0.36 0.37", "r²SCAN, half a hole": "0.00 0.00 0.00 0.00 0.00 0.02 0.08 0.17 0.28 0.41 0.52 0.60 0.66 0.74 0.81 0.87 0.97 1.08 1.07 0.92 0.88 0.97 0.98 0.86 0.70 0.60 0.59 0.57 0.52 0.48 0.49 0.50 0.51 0.46 0.40 0.37 0.37 0.38 0.39 0.39 0.42", "LAK, whole hole": "0.00 0.00 0.00 0.00 0.00 0.02 0.08 0.17 0.30 0.47 0.64 0.73 0.75 0.79 0.86 0.93 1.01 0.98 0.80 0.65 0.64 0.65 0.60 0.56 0.51 0.44 0.40 0.41 0.43 0.42 0.41 0.40 0.38 0.37 0.34 0.31 0.30 0.31 0.34 0.35 0.36"}, "peaks_in_eV_(and_Mb)": {"r²SCAN, whole hole": "536.4 (1.02), 538.6 (0.73)", "r²SCAN, half a hole": "536.7 (1.09), 538.7 (0.99)", "LAK, whole hole": "536.1 (1.02)"}, "edge_eV": {"r²SCAN, whole hole": 531.83, "r²SCAN, half a hole": 531.88, "LAK, whole hole": 531.82}, "mean_energy_eV": {"r²SCAN, whole hole": 538.56, "r²SCAN, half a hole": 538.97, "LAK, whole hole": 538.51}}, "absorption_with_the_defect": {"cross-section_in_Mb_at_every_0.5_eV_from_528_eV": {"r²SCAN, whole hole": "0.00 0.00 0.00 0.00 0.00 0.00 0.00 0.00 0.00 0.00 0.00 0.03 0.08 0.23 0.56 0.94 1.14 1.22 1.54 1.71 1.44 1.13 0.92 0.75 0.68 0.73 0.75 0.64 0.53 0.45 0.38 0.34 0.35 0.36 0.34 0.31 0.31 0.34 0.37 0.40 0.42", "r²SCAN, half a hole": "0.00 0.00 0.00 0.00 0.00 0.00 0.00 0.00 0.00 0.00 0.01 0.03 0.09 0.19 0.32 0.46 0.49 0.52 0.68 1.03 1.52 1.74 1.59 1.26 1.02 1.06 1.14 1.04 0.85 0.65 0.52 0.49 0.50 0.45 0.40 0.39 0.39 0.42 0.44 0.44 0.46", "LAK, whole hole": "0.00 0.00 0.00 0.00 0.00 0.00 0.00 0.00 0.00 0.00 0.01 0.05 0.11 0.26 0.62 1.00 1.16 1.23 1.50 1.59 1.35 1.09 0.87 0.69 0.63 0.70 0.71 0.60 0.50 0.45 0.39 0.35 0.36 0.37 0.35 0.32 0.31 0.33 0.36 0.38 0.40"}, "peaks_in_eV_(and_Mb)": {"r²SCAN, whole hole": "537.4 (1.72), 540.8 (0.76)", "r²SCAN, half a hole": "538.5 (1.74), 541.0 (1.14)", "LAK, whole hole": "537.3 (1.61), 540.8 (0.73)"}, "edge_eV": {"r²SCAN, whole hole": 534.54, "r²SCAN, half a hole": 534.74, "LAK, whole hole": 534.48}, "mean_energy_eV": {"r²SCAN, whole hole": 539.58, "r²SCAN, half a hole": 540.47, "LAK, whole hole": 539.52}}, "change_from_the_perfect_film_eV": {"edge": {"r²SCAN, whole hole": 2.71, "r²SCAN, half a hole": 2.86, "LAK, whole hole": 2.66}, "mean energy": {"r²SCAN, whole hole": 1.01, "r²SCAN, half a hole": 1.5, "LAK, whole hole": 1.02}}, "run_times": ["r²SCAN ground state, with core levels and field gradients, in VASP, 2 runs (180 to 181 atoms): 647 to 773 s each on 16 vCPUs (AMD EPYC, Intel Xeon).", "r²SCAN single point with a core hole, and its absorption at that density, in VASP, 2 runs (180 to 181 atoms): 1,708 to 2,572 s each on 16 vCPUs (AMD EPYC).", "r²SCAN single point with half a core hole, and its absorption at that density, in VASP, 2 runs (180 to 181 atoms): 2,290 to 2,718 s each on 16 vCPUs (AMD EPYC).", "LAK single point with a core hole, and its absorption at that density, in VASP, 2 runs (180 to 181 atoms): 3,185 to 3,523 s each on 16 vCPUs (AMD EPYC).", "LAK ground state, with core levels and field gradients, in VASP, 2 runs (180 to 181 atoms): 567 to 849 s each on 16 vCPUs (AMD EPYC, Intel Xeon)."]}